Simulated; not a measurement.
{"material": "amorphous Tm₂O₃ on monolayer WSe₂", "family": "amorphous insulators on monolayer channels", "design": {"channel": "WSe2", "host": "Tm", "guest": null, "share": 0.4, "nitrogen": 0}, "what": "one periodic stack of amorphous Tm₂O₃ and monolayer WSe₂, with two interfaces", "formula": "Tm46W12H8O73Se24", "method": "A stack is periodic, with one perfect trigonal prismatic sheet of 12 formula units between the two faces of a film of the insulator. The film was melted and quenched alone by the learned potential PET-MAD, with every mass set to 25 u, and four hydrogens on each face, which extra anions balance (two H₂O in an oxide). Restraints kept it within 21 Å, the anions apart, and each hydrogen on an anion near its face. That potential, with D3's dispersion, laid the sheet on the film and set the stack's height. Then r²SCAN+rVV10 relaxed its atoms for up to about eight steps at Γ, and r²SCAN at one other k-point lined up the sheet and the film's middle by the potentials at their atoms. The insulator's edges are medians over 6 cells of the glass alone, which PET-MAD quenched and r²SCAN relaxed. They are from PBE0 with 1/ε∞ of exact exchange, in one snapshot of PET-MAD's zero-point and 300 K vibrations. The sheet is cut from the 2H crystal, as r²SCAN+rVV10 relaxes that. Its edges are the free sheet's in HSE06, each moved as spin–orbit coupling moves r²SCAN's. The code is our DFT code, but for the crystal, the spin–orbit shifts and the glass's ε∞, which are VASP's.", "check_against_measurements": {"summary": "This method failed its check, against 20 barriers for holes by photoemission on MoS₂ and WS₂ of one or more layers. A change of insulator was 1.31 eV off (root mean square), where 0.5 was allowed and predicting no change gives 1.28. The values were 1.0 eV off, and the worst, one each of TiO₂ and ZnO, 2.5 eV. Three changes of channel on silica were 0.95 eV off, against 0.57. Six conduction edges by internal photoemission were from 0.4 eV too low to 1.4 eV too high. These figures are from before hydrogen was tethered to the anions in the melt. The channel's gap, which the barrier for electrons subtracts, is unchecked, as are the density, the permittivity and the bonds.", "properties": {}}, "known_limit": "Where our DFT code holds a lanthanide's 4f shell in the core, it uses pslibrary's PAW files with an added f projector. That projector was set by agreement with VASP, so a repeat in VASP isn't wholly independent.", "caveats": ["The barriers rest on the dipoles of the film's faces, which the potential and the assumed amount of hydrogen set, and the standard errors leave that out. The potential feels no long-range field, and nothing keeps a film unpolarised. So a stack's barriers are for the film's middle, between faces whose own can differ by 2 eV. An insulator that is grown on a sheet may meet it quite differently, and its screening of the sheet's gap isn't included.", "A stack has a gap if r²SCAN gives it over 0.3 eV at its one k-point. The others are averaged in, and the mean is unsound if they are the majority.", "The learned potential treated Tm as Lu. DFT has Tm with its 4f shell in the core, so the edges leave out any 4f levels.", "By our own rule, a cell is partly crystallised if its cations' strongest Bragg peak is over half a perfect crystal's. Glassy ones have 0.15 to 0.4 of it, and some lie between.", "The hybrid's gaps of these glasses can miss those of real films by about 2 eV either way. Silica's is 9.9 eV against a measured 8.9 (Afanas'ev and Stesmans, 2000).", "The quick quench leaves defects in some films, such as molecules of water, or silicon with under four anions."], "this_stack": {"electron_barrier_ev": 2.913, "hole_barrier_ev": 0.982, "r2scan_gap_at_one_k_point_ev": 1.735}, "mean_of_all_stacks": {"electron_barrier_ev": 2.587, "hole_barrier_ev": 1.307, "percent_with_a_gap": 100.0}, "partly_crystallised": false, "strongest_bragg_peak_of_the_cations": 0.336, "closest_pair_across_without_hydrogen": {"atoms": "Se–O", "angstrom": 3.02}, "hydrogens_on_no_anion": 0, "oxygens_with_two_or_more_hydrogens": 0, "quench_ps": 14.4, "structure_from_learned_potential": {"lattice_angstrom": [[11.424, 0.0, 0.0], [-5.712, 9.894, 0.0], [0.0, 0.0, 24.11]], "sites_fractional": [["W", 0.1777, 0.6799, 0.0618], ["Se", 0.8425, 0.3456, 0.9938], ["Se", 0.8447, 0.3441, 0.1318], ["W", 0.3443, 0.012, 0.0615], ["Se", 0.0112, 0.6778, 0.9934], ["Se", 0.0131, 0.6816, 0.1322], ["W", 0.1782, 0.1789, 0.0611], ["Se", 0.8426, 0.843, 0.9919], ["Se", 0.843, 0.8444, 0.1292], ["W", 0.345, 0.5123, 0.0616], ["Se", 0.0102, 0.1785, 0.9923], ["Se", 0.0096, 0.1776, 0.1286], ["W", 0.5104, 0.8448, 0.0614], ["Se", 0.1783, 0.5123, 0.993], ["Se", 0.1775, 0.5133, 0.1295], ["W", 0.5075, 0.3427, 0.0636], ["Se", 0.1772, 0.0116, 0.9925], ["Se", 0.178, 0.012, 0.1297], ["W", 0.6746, 0.6799, 0.0624], ["Se", 0.3456, 0.3456, 0.9926], ["Se", 0.3411, 0.3445, 0.1315], ["W", 0.8417, 0.0105, 0.0607], ["Se", 0.5102, 0.6781, 0.9917], ["Se", 0.5085, 0.6789, 0.1314], ["W", 0.6763, 0.1779, 0.0625], ["Se", 0.344, 0.8453, 0.9923], ["Se", 0.3444, 0.8459, 0.1306], ["W", 0.8477, 0.513, 0.0639], ["Se", 0.5109, 0.1797, 0.9935], ["Se", 0.5093, 0.1767, 0.1317], ["W", 0.011, 0.8445, 0.0613], ["Se", 0.6784, 0.5118, 0.9987], ["Se", 0.6766, 0.5123, 0.1318], ["W", 0.0102, 0.346, 0.0612], ["Se", 0.676, 0.0123, 0.9923], ["Se", 0.6766, 0.0105, 0.131], ["O", 0.4401, 0.7035, 0.3609], ["O", 0.4324, 0.6906, 0.7328], ["O", 0.9551, 0.1424, 0.6807], ["Tm", 0.0029, 0.3415, 0.3998], ["Tm", 0.1432, 0.4499, 0.8309], ["Tm", 0.5135, 0.0101, 0.6562], ["Tm", 0.8564, 0.5356, 0.5106], ["O", 0.6569, 0.8284, 0.4298], ["Tm", 0.6086, 0.6604, 0.3694], ["Tm", 0.847, 0.9949, 0.3856], ["O", 0.9509, 0.9607, 0.461], ["O", 0.115, 0.4856, 0.4715], ["Tm", 0.1059, 0.7149, 0.8522], ["Tm", 0.1151, 0.1276, 0.5059], ["O", 0.2928, 0.2141, 0.7879], ["Tm", 0.7547, 0.093, 0.5158], ["O", 0.6567, 0.4207, 0.5581], ["O", 0.5572, 0.0439, 0.4754], ["O", 0.0439, 0.2822, 0.7772], ["O", 0.1631, 0.2914, 0.4451], ["Tm", 0.14, 0.1986, 0.7256], ["O", 0.8178, 0.3144, 0.5273], ["Tm", 0.7417, 0.6749, 0.8377], ["Tm", 0.4815, 0.8556, 0.4246], ["O", 0.7258, 0.0966, 0.7415], ["O", 0.3996, 0.9772, 0.7395], ["O", 0.5113, 0.249, 0.4286], ["Tm", 0.2003, 0.7151, 0.3371], ["O", 0.2362, 0.9367, 0.8605], ["O", 0.7254, 0.5509, 0.448], ["Tm", 0.0639, 0.8825, 0.4109], ["O", 0.2273, 0.9014, 0.528], ["O", 0.134, 0.8052, 0.6622], ["Tm", 0.2206, 0.9781, 0.6104], ["O", 0.0216, 0.9824, 0.7605], ["O", 0.0395, 0.582, 0.5556], ["Tm", 0.5323, 0.8394, 0.2934], ["O", 0.9004, 0.6479, 0.8652], ["O", 0.2744, 0.8242, 0.4121], ["Tm", 0.9027, 0.2857, 0.7178], ["Tm", 0.5393, 0.4187, 0.4868], ["Tm", 0.0337, 0.387, 0.5477], ["O", 0.6834, 0.2089, 0.8662], ["O", 0.3228, 0.7232, 0.2704], ["Tm", 0.0205, 0.5989, 0.6386], ["Tm", 0.8571, 0.5741, 0.38], ["Tm", 0.4546, 0.7005, 0.8193], ["O", 0.0665, 0.0173, 0.5874], ["O", 0.726, 0.8927, 0.5472], ["O", 0.0003, 0.6755, 0.4479], ["O", 0.5855, 0.4777, 0.6799], ["O", 0.0301, 0.9957, 0.3451], ["Tm", 0.0859, 0.1709, 0.2887], ["O", 0.6001, 0.2317, 0.6848], ["Tm", 0.5155, 0.7649, 0.5675], ["Tm", 0.6824, 0.2697, 0.5996], ["O", 0.8497, 0.3962, 0.776], ["Tm", 0.4345, 0.3817, 0.8348], ["O", 0.9506, 0.1859, 0.3382], ["O", 0.225, 0.0659, 0.4388], ["O", 0.819, 0.1446, 0.4326], ["O", 0.245, 0.4732, 0.571], ["O", 0.0014, 0.9847, 0.2378], ["Tm", 0.2697, 0.7513, 0.7245], ["Tm", 0.3889, 0.0862, 0.4949], ["O", 0.5689, 0.9976, 0.3521], ["O", 0.6313, 0.4612, 0.8773], ["Tm", 0.3158, 0.2648, 0.4021], ["O", 0.3294, 0.4874, 0.8594], ["Tm", 0.185, 0.7148, 0.491], ["O", 0.0225, 0.4981, 0.8779], ["O", 0.5225, 0.9228, 0.8356], ["O", 0.9632, 0.1725, 0.5469], ["Tm", 0.7717, 0.7713, 0.485], ["Tm", 0.8327, 0.9862, 0.752], ["O", 0.1054, 0.7803, 0.7695], ["Tm", 0.8866, 0.0095, 0.6111], ["Tm", 0.612, 0.6681, 0.7181], ["O", 0.3985, 0.8031, 0.6335], ["O", 0.1482, 0.361, 0.2405], ["O", 0.3438, 0.2551, 0.5133], ["Tm", 0.8191, 0.4286, 0.8589], ["Tm", 0.4343, 0.2782, 0.7057], ["O", 0.0286, 0.741, 0.3305], ["O", 0.7298, 0.5846, 0.3107], ["O", 0.5099, 0.6164, 0.2785], ["O", 0.8313, 0.3781, 0.3877], ["O", 0.2489, 0.0918, 0.6887], ["O", 0.6997, 0.8264, 0.8048], ["O", 0.5359, 0.6554, 0.6336], ["Tm", 0.8979, 0.8195, 0.2979], ["Tm", 0.5831, 0.1244, 0.7859], ["Tm", 0.6758, 0.5917, 0.6021], ["Tm", 0.3126, 0.5, 0.4844], ["O", 0.8645, 0.3856, 0.6501], ["Tm", 0.2911, 0.5114, 0.2986], ["Tm", 0.7396, 0.4506, 0.7189], ["O", 0.1462, 0.5506, 0.6876], ["O", 0.2737, 0.3138, 0.3235], ["O", 0.5534, 0.6028, 0.5261], ["Tm", 0.9593, 0.7948, 0.7116], ["O", 0.8517, 0.6179, 0.6586], ["O", 0.7911, 0.6468, 0.759], ["O", 0.4471, 0.4809, 0.4205], ["O", 0.5596, 0.3121, 0.7804], ["O", 0.7986, 0.8522, 0.6837], ["O", 0.1375, 0.5127, 0.3484], ["O", 0.382, 0.7174, 0.4956], ["O", 0.7279, 0.8551, 0.3131], ["O", 0.6868, 0.0775, 0.6044], ["Tm", 0.6554, 0.1824, 0.4022], ["O", 0.8452, 0.6962, 0.5488], ["O", 0.4452, 0.0986, 0.5924], ["Tm", 0.3185, 0.5399, 0.6548], ["O", 0.2451, 0.6606, 0.8095], ["O", 0.8351, 0.764, 0.3874], ["Tm", 0.2277, 0.002, 0.7745], ["O", 0.3052, 0.3711, 0.6923], ["O", 0.5428, 0.5678, 0.7975], ["H", 0.9726, 0.9781, 0.2], ["H", 0.6835, 0.5178, 0.2825], ["H", 0.5548, 0.6015, 0.248], ["H", 0.0879, 0.3791, 0.2194], ["H", 0.6121, 0.9489, 0.8488], ["H", 0.6585, 0.1488, 0.8973], ["H", 0.2829, 0.9864, 0.8929], ["H", 0.6374, 0.4722, 0.9174]]}, "structure_after_r2scan": {"lattice_angstrom": [[11.424, 0.0, 0.0], [-5.712, 9.894, 0.0], [0.0, 0.0, 24.11]], "sites_fractional": [["W", 0.1877, 0.7019, 0.059], ["Se", 0.853, 0.3694, 0.9901], ["Se", 0.854, 0.3686, 0.1279], ["W", 0.3525, 0.0354, 0.0585], ["Se", 0.0227, 0.7026, 0.9896], ["Se", 0.0219, 0.7045, 0.1285], ["W", 0.1861, 0.2021, 0.0583], ["Se", 0.8527, 0.8678, 0.9876], ["Se", 0.85, 0.8666, 0.1246], ["W", 0.3523, 0.5354, 0.0584], ["Se", 0.0211, 0.2037, 0.988], ["Se", 0.0181, 0.2006, 0.1267], ["W", 0.5195, 0.8685, 0.0578], ["Se", 0.1871, 0.5359, 0.9884], ["Se", 0.1867, 0.5356, 0.1282], ["W", 0.5189, 0.3683, 0.0594], ["Se", 0.1865, 0.0366, 0.9888], ["Se", 0.1861, 0.0353, 0.1276], ["W", 0.6838, 0.7017, 0.0574], ["Se", 0.3537, 0.3691, 0.9891], ["Se", 0.3517, 0.3686, 0.1282], ["W", 0.8529, 0.036, 0.0567], ["Se", 0.5174, 0.7012, 0.9878], ["Se", 0.519, 0.7023, 0.1275], ["W", 0.6851, 0.2019, 0.0586], ["Se", 0.3527, 0.8684, 0.989], ["Se", 0.3543, 0.8693, 0.128], ["W", 0.8559, 0.5373, 0.0594], ["Se", 0.5182, 0.2024, 0.9897], ["Se", 0.5188, 0.2012, 0.1284], ["W", 0.0207, 0.869, 0.0578], ["Se", 0.6886, 0.5358, 0.9915], ["Se", 0.6868, 0.5372, 0.128], ["W", 0.0214, 0.3697, 0.0581], ["Se", 0.6853, 0.0361, 0.9886], ["Se", 0.6868, 0.0349, 0.1271], ["O", 0.438, 0.6996, 0.3612], ["O", 0.4303, 0.691, 0.7355], ["O", 0.9389, 0.1224, 0.6794], ["Tm", 0.0109, 0.3404, 0.4039], ["Tm", 0.1375, 0.4591, 0.8058], ["Tm", 0.5318, 0.0123, 0.6682], ["Tm", 0.8591, 0.5324, 0.5135], ["O", 0.6585, 0.8231, 0.4296], ["Tm", 0.6057, 0.6509, 0.3709], ["Tm", 0.8485, 0.9894, 0.3844], ["O", 0.9517, 0.954, 0.4607], ["O", 0.1213, 0.4857, 0.4757], ["Tm", 0.1036, 0.714, 0.8546], ["Tm", 0.1185, 0.1206, 0.5062], ["O", 0.2359, 0.1915, 0.8039], ["Tm", 0.7585, 0.0821, 0.5136], ["O", 0.6586, 0.4158, 0.5602], ["O", 0.5617, 0.0412, 0.4728], ["O", 0.006, 0.2573, 0.7732], ["O", 0.1705, 0.2897, 0.4478], ["Tm", 0.129, 0.1891, 0.7282], ["O", 0.8157, 0.3048, 0.5225], ["Tm", 0.7332, 0.6669, 0.8424], ["Tm", 0.4833, 0.8494, 0.4265], ["O", 0.6951, 0.0621, 0.7359], ["O", 0.4014, 0.9867, 0.7437], ["O", 0.5103, 0.244, 0.4233], ["Tm", 0.2074, 0.7145, 0.3392], ["O", 0.2366, 0.9337, 0.8667], ["O", 0.7269, 0.5483, 0.4495], ["Tm", 0.0626, 0.8754, 0.4092], ["O", 0.2481, 0.9019, 0.5326], ["O", 0.1306, 0.7925, 0.6664], ["Tm", 0.2294, 0.9679, 0.6145], ["O", 0.0122, 0.9702, 0.7608], ["O", 0.0419, 0.5831, 0.5584], ["Tm", 0.5343, 0.8346, 0.2943], ["O", 0.8891, 0.6306, 0.8727], ["O", 0.2787, 0.8311, 0.4154], ["Tm", 0.8678, 0.2575, 0.7106], ["Tm", 0.5397, 0.4074, 0.4877], ["Tm", 0.0247, 0.3734, 0.5542], ["O", 0.6538, 0.2062, 0.8765], ["O", 0.3233, 0.7178, 0.2692], ["Tm", 0.0258, 0.5819, 0.6438], ["Tm", 0.8586, 0.5684, 0.3812], ["Tm", 0.4525, 0.7026, 0.822], ["O", 0.0781, 0.0107, 0.5871], ["O", 0.727, 0.8821, 0.5488], ["O", 0.0018, 0.6729, 0.4494], ["O", 0.5803, 0.4756, 0.6798], ["O", 0.0311, 0.9894, 0.342], ["Tm", 0.0868, 0.1649, 0.2873], ["O", 0.6577, 0.2503, 0.687], ["Tm", 0.5157, 0.7833, 0.5748], ["Tm", 0.6903, 0.2633, 0.5975], ["O", 0.8028, 0.3511, 0.7819], ["Tm", 0.4115, 0.3713, 0.8228], ["O", 0.9609, 0.1866, 0.339], ["O", 0.2217, 0.0625, 0.4342], ["O", 0.8236, 0.1403, 0.4308], ["O", 0.2386, 0.4665, 0.5787], ["O", 0.9919, 0.9776, 0.2341], ["Tm", 0.2723, 0.7633, 0.7285], ["Tm", 0.3809, 0.0698, 0.4823], ["O", 0.5719, 0.9914, 0.3525], ["O", 0.6084, 0.4393, 0.8715], ["Tm", 0.3178, 0.2656, 0.3996], ["O", 0.3097, 0.4832, 0.8457], ["Tm", 0.1858, 0.7084, 0.4942], ["O", 0.0265, 0.492, 0.8672], ["O", 0.5376, 0.9341, 0.8418], ["O", 0.9626, 0.1594, 0.5474], ["Tm", 0.7716, 0.7638, 0.4858], ["Tm", 0.8299, 0.9786, 0.754], ["O", 0.101, 0.7831, 0.7745], ["Tm", 0.8934, 0.9914, 0.6104], ["Tm", 0.6068, 0.6658, 0.7192], ["O", 0.3928, 0.8115, 0.641], ["O", 0.1414, 0.3582, 0.2381], ["O", 0.3487, 0.2331, 0.5145], ["Tm", 0.8194, 0.4158, 0.8645], ["Tm", 0.4334, 0.2573, 0.6846], ["O", 0.0306, 0.7347, 0.3312], ["O", 0.7281, 0.5764, 0.3109], ["O", 0.5094, 0.6096, 0.2797], ["O", 0.8386, 0.3757, 0.3886], ["O", 0.2363, 0.0861, 0.6939], ["O", 0.6993, 0.8276, 0.8118], ["O", 0.5259, 0.6553, 0.6353], ["Tm", 0.8967, 0.8109, 0.2973], ["Tm", 0.587, 0.1324, 0.7893], ["Tm", 0.6665, 0.5867, 0.602], ["Tm", 0.3179, 0.4993, 0.492], ["O", 0.9053, 0.3615, 0.6315], ["Tm", 0.2901, 0.506, 0.2978], ["Tm", 0.7191, 0.447, 0.7295], ["O", 0.1449, 0.5414, 0.7064], ["O", 0.277, 0.3111, 0.3199], ["O", 0.5456, 0.5848, 0.5284], ["Tm", 0.9569, 0.7837, 0.7139], ["O", 0.8527, 0.5846, 0.6671], ["O", 0.7877, 0.6461, 0.764], ["O", 0.4477, 0.4767, 0.4223], ["O", 0.5109, 0.2789, 0.7695], ["O", 0.7957, 0.8366, 0.6842], ["O", 0.1418, 0.5101, 0.3493], ["O", 0.3868, 0.7179, 0.5003], ["O", 0.7299, 0.8511, 0.3112], ["O", 0.6611, 0.0547, 0.5974], ["Tm", 0.662, 0.1801, 0.4015], ["O", 0.8426, 0.6922, 0.5528], ["O", 0.4493, 0.1225, 0.62], ["Tm", 0.3143, 0.5322, 0.6619], ["O", 0.2557, 0.6855, 0.8134], ["O", 0.8354, 0.7601, 0.386], ["Tm", 0.2245, 0.0085, 0.7807], ["O", 0.3091, 0.3664, 0.702], ["O", 0.5433, 0.5721, 0.7991], ["H", 0.9354, 0.9758, 0.2043], ["H", 0.68, 0.5031, 0.2853], ["H", 0.5592, 0.591, 0.2524], ["H", 0.0693, 0.3755, 0.2293], ["H", 0.6257, 0.9407, 0.8412], ["H", 0.6328, 0.1197, 0.8917], ["H", 0.3059, 0.9838, 0.8934], ["H", 0.6001, 0.415, 0.9102]]}, "definitions": "The barrier for holes is the channel's valence edge less the insulator's, and that for electrons is the insulator's conduction edge less the channel's. By our own rule, the glass's valence edge passes over one filled level for every 20 anions, which in oxides usually puts it 0.2 to 0.7 eV under the highest, and with nitrogen can put it further. Its conduction edge passes over up to as many empty levels that are spread over fewer than ten atoms.", "run_times": ["r²SCAN and HSE06 on the channel in our DFT code, 2 runs (3 to 12 atoms): 24 to 45 s each on 16 vCPUs (AMD EPYC, Intel Xeon).", "melt, quench and vibrations of the glass with PET-MAD, 6 runs (100 atoms): 1,040 to 2,305 s each on 4 vCPUs (AMD EPYC, Intel Xeon).", "r²SCAN relaxation of the glass in our DFT code, 6 runs (100 atoms): 101 to 878 s each on 16 vCPUs (AMD EPYC, Intel Xeon).", "levels of the glass in our DFT code, once with HSE06 and twice with dielectric-dependent PBE0, 6 runs (100 atoms): 205 to 472 s each on 16 vCPUs (AMD EPYC, Intel Xeon).", "melt and quench of the film with PET-MAD, 16 runs (127 atoms): 1,389 to 2,762 s each on 4 vCPUs (AMD EPYC).", "relaxation of the sheet on the film with PET-MAD and D3, 16 runs (163 atoms): 374 to 580 s each on 4 vCPUs (AMD EPYC, Intel Xeon).", "r²SCAN+rVV10 relaxation of the stack in our DFT code, 16 runs (163 atoms): 100 to 180 s each on 16 vCPUs (AMD EPYC)."]}